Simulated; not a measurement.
{"formula": "La3FeSiS7", "space_group": "P6_3", "property": "refractive index and optical absorption", "method": {"name": "r²SCAN by independent particles, moved to HSE06's gap, without excitons, local fields, phonons or spin–orbit coupling", "program": "dft", "known_error": "We have no test on magnets, and in our tests on 54 other crystals with direct gaps over 1.2 eV, it missed the refractive index measured below the gap by 3% on average."}, "notes": ["HSE06 can open a false gap in a magnetic chalcogenide, pnictide or intermetallic compound of V, Cr, Fe, Co or Ni that is really a metal, or make a real gap far too wide: in one of our tests three times the measured one.", "The onsets share the error of HSE06's gap. In our tests on 44 magnetic insulators of 3d metals, HSE06 missed the measured gap, mostly an edge of absorption, by 0.7 eV on average, and was usually too wide.", "The remaining notes are on the crystal's structure and ground state.", "r²SCAN can choose the wrong magnetic order, or give one to a crystal that really has none."], "caution": "Some of these results are doubtful; see the notes after them.", "structure": {"cell": {"a": 10.297, "c": 5.836}, "sites": [["La", "6c", 0.1264, 0.3563, 0], ["Fe", "2a", 0, 0, 0.2406], ["Si", "2b", "1/3", "2/3", 0.5826], ["S", "2b", "1/3", "2/3", 0.2226], ["S", "6c", 0.0841, 0.2376, 0.4753], ["S", "6c", 0.1144, 0.5883, 0.7199]], "relaxed_in": "r²SCAN", "starting_structure": "a calculated one from the Materials Project"}, "values": {"refractive_index_at_long_wavelengths": 2.67, "electronic_permittivity": 7.11, "refractive_index_at_589_nm": 2.97, "refractive_index_at_589_nm_by_polarisation": {"across c": 2.95, "along c": 3.02}, "birefringence_at_long_wavelengths": 0.018, "birefringence_at_589_nm": 0.076, "abbe_number": null, "onset_of_direct_absorption_at_1_per_μm_eV": 1.6, "onset_above_band_gap_eV": 0.62, "onset_of_direct_absorption_at_10_per_μm_eV": 2.28, "direct_absorption_at_589_nm_per_μm": 2.2, "efficiency_of_an_ideal_solar_cell_0.5_μm_thick_by_direct_absorption_percent": 18.9}, "ground_state": {"method": "r²SCAN", "program": "dft", "energy_above_hull_meV_per_atom": 44, "magnetic_order": "antiferromagnetic"}, "notes_on_the_results": {"notes": ["Every transition is moved up by 0.58 eV, which makes the least direct gap 0.98 eV, as in HSE06. That is also its band gap, to within 0.02 eV.", "The transition across r²SCAN's least direct gap, at K, is forbidden or nearly so: its Kane energy 2|p|²/m is under 0.01 eV. No transition at that point up to 3.0 eV higher has a mean Kane energy of 1 eV.", "Direct absorption that is under 1 per μm, but can still matter in a thick piece, begins at the least direct gap of 0.98 eV.", "The polarisations' onsets lie close together: their spread, from where one reaches 1 per μm to where all do, is 0.02 eV.", "Up to 8 eV, the mean ε₂, smoothed, has peaks of 1.4 at 1.8 eV, 3.4 at 2.4 eV, 3.2 at 3.6 eV and 9.6 at 6.6 eV.", "Light of 589 nm lies above the direct gap, so the index there is the real part of a complex one, which we haven't tested and which can change fast with the wavelength. The mean index doesn't rise from 656 nm to 486, where it is 2.82 and 2.69, so it has no Abbe number.", "Sunlight (AM1.5G) offers 49.6 mA/cm² above the band gap of 0.97 eV, of which a film 500 nm thick on a mirror, with no reflection at its front, absorbs 30.5. With only the radiative loss of a perfect absorber with that gap, a film's efficiency would be 18.9%. That is as uncertain as the absorption near the edge.", "The shift exceeds the gap that it corrects, so the strength of the absorption near the edge is uncertain. Where that absorption is strong, the index is uncertain too, even at long wavelengths. In a magnet one shift for all transitions is crude, and those within an ion's own shell, which colour many such crystals, are missing. r²SCAN misplaces the f levels of La, so the transitions from or to them are unreliable.", "The remaining notes are on the crystal's structure and ground state.", "Started from a learned potential's guess instead, DFT relaxes the crystal into another form, with space group P1 and 22.71 Å³ per atom, which is 7 meV per atom lower, and which the energy above the hull doesn't count.", "Without a U, the gap in r²SCAN of a compound with moments on an open d shell can be several times too narrow."]}, "run_times": {"this_property": ["HSE06 single point with band energies (24 atoms, 16 k-points, bands at 1 k-point, spin-polarised): 2.1 min on 16 vCPUs (AMD EPYC).", "PBEsol+U single point, 2 runs (24 atoms, 12 k-points, spin-polarised): 23 to 24 s each on 4 vCPUs (AMD EPYC).", "PBEsol+U search for the lowest filling of the orbitals (24 atoms, 12 k-points, spin-polarised, light settings): 2.6 min on 4 vCPUs (AMD EPYC).", "HSE06 single point with band energies (24 atoms, 16 k-points, bands at 1 k-point, spin-polarised): 3.9 min on 32 vCPUs (AMD EPYC).", "r²SCAN single point with independent-particle optics, 2 runs (24 atoms, 112 k-points, spin-polarised): 1.9 min (1 k-point for the optics, 112 empty bands) and 82 min (182 empty bands) on 16 vCPUs (AMD EPYC).", "Together these used 25 vCPU-hours."]}}